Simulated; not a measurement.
{"formula": "La4ScTe5", "space_group": "I4/mmm", "property": "Bader charges", "method": {"name": "r²SCAN+rVV10, with Bader's analysis of the density", "program": "our DFT code", "known_error": "In our tests on over 100 crystals, our DFT code's and VASP's mean charges of an element differed by 0.01 e in the median, and by about 0.3 e at most, in perchlorates, where our DFT code's match a calculation with all the electrons."}, "notes": ["Sites are numbered by element in the order of the structure's list, and are given only where an element's atoms differ by 0.05 e or more.", "A Bader charge is not an oxidation state: in a salt it's usually smaller, and in an alloy it also counts how the atoms share the space.", "Our own script averages the atoms' charges, and gives any maximum of the density on a bond between two like atoms of a non-metal or metalloid to those atoms.", "Electrons between the atoms, as in an electride, count as an atom's unless the density has a maximum there.", "The values leave out spin–orbit coupling."], "caution": "The crystal's structure or ground state is in some doubt; see the notes after the results.", "structure": {"cell": {"a": 4.5, "c": 31.765}, "sites": [["La", "4e", 0, 0, 0.1937], ["La", "4e", 0, 0, 0.3989], ["Sc", "2a", 0, 0, 0], ["Te", "2b", 0, 0, 0.5], ["Te", "4e", 0, 0, 0.0916], ["Te", "4e", 0, 0, 0.2967]], "relaxed_in": "r²SCAN+rVV10", "starting_structure": "a calculated one from the Alexandria database"}, "values": {"mean_charges_e": {"La": 1.46, "Sc": 1.56, "Te": -1.48}, "charges_of_unlike_sites_e": {"Te1": -1.42, "Te2": -1.52, "Te3": -1.47}, "mean_basin_volumes_Å3": {"La": 24.5, "Sc": 14.3, "Te": 41.8}}, "ground_state": {"method": "r²SCAN+rVV10", "program": "our DFT code", "energy_above_hull_meV_per_atom": 59, "magnetic_order": "none"}, "notes_on_the_results": {"notes": ["The remaining notes are on the crystal's structure and ground state.", "Another structure of this formula, one from Alexandria in space group R-3m, lies 30 meV per atom below the crystal."]}, "run_times": {"this_property": ["Our DFT code, r²SCAN+rVV10 single point with Bader charges (10 atoms, 256 k-points): 73 s on 4 vCPUs (Intel Xeon)."]}}